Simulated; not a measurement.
{"property": "binding energies and charge levels of a defect pair", "host": "wurtzite AlN", "formula": "AlN", "space_group": "P6_3mc", "defect": "Ga on a site of Al next to Mg on a site of Al", "symbol": "Ga_Al–Mg_Al", "method": "The defects' values and the gaps are calculated by DFT, and not measured. The main ones are the hybrid HSE06's, with PBE0's and r²SCAN's beside them where those were obtained. The program is the DFT code, a plane-wave PAW code, at 420 eV, with one mean-value k-point in each supercell. In every functional the cell is held at r²SCAN's lattice, and the host's sites and the distances between them are r²SCAN's. At each charge r²SCAN relaxed many starts in the small cell (sites, bonds made or broken, spins and random moves), and the best of those in the main cell. HSE06 then relaxed the best few at the charges that might be stable, with further starts where a carrier might settle on one atom. PBE0, whose gap is wider, relaxed HSE06's lowest states again. Charged cells have Kumagai and Oba's correction (Phys. Rev. B 89, 195205), by our own code, with the static permittivity. Band edges are the perfect crystal's in the same functional, a hybrid's from a coarse mesh plus r²SCAN's change to a fine one, and they aren't shifted to the measured gap. As a check of the size, r²SCAN's lowest structures were relaxed again in the large cell. There is no spin–orbit coupling, dispersion term or vibrational energy. Each run's spin is collinear and fixed. Open shells with no net spin were tried only on dangling bonds in a covalent crystal, or where some moments had turned over by themselves. Holes on separate anions were mostly tried only with parallel spins, so their net spin is undecided.", "known_error": "Against 60 measured levels of pairs, most of them in Si and none a deep one in an oxide, this method's HSE06 missed by 0.09 eV on average and by at most 0.42, so close levels or spins may be in the wrong order, and 14 of the 60 came out metastable or at or beyond a band's edge. Against 18 measured binding energies HSE06 missed by 0.21 eV on average and by at most 0.74, nearly always binding too strongly. Other functionals' values weren't checked against measurements. Levels in wide-gap oxides and nitrides are probably less sure, since they move with the share of exact exchange. The large cell moved about 95% of r²SCAN's levels and bindings by 0.09 eV or less, though it tends to move a layered host's further. Searching 61 defects again, with three times the random moves, found a lower state in HSE06 for 5 of them, by 0.2 to 0.5 eV, and at 7 of 183 stable charges.", "definitions": "The two parts are nearest neighbours of their kinds of site, and an interstitial lies beside its partner or on an atom beside it. A binding energy is the separate parts' energy less the pair's, so it's positive where they attract. At a fixed charge the parts share it in the cheapest way that their counted states allow, which may leave a hole (h⁺) or an electron (e⁻) to the crystal. At a given Fermi level each has its own stable charge, and electrons come and go at that level. A neutral defect is the lowest of its neutral state and its charged ones with their carriers given to the crystal, at the band's edge or self-trapped. Each charge has the lowest sites, shape and spin that were found for it, so a level may join states on unlike sites. Levels are thermodynamic. Stable charges, structures and unlabelled values are HSE06's. A level at or just beyond an edge is of a localised state, and may lie inside the real gap, above all where HSE06's is too narrow. Another functional's values are for the same charges, from its own valence band, and may lie outside its own gap. They're left out where no such state was obtained in it, or its lowest isn't counted. A state isn't counted if a carrier has over 30% of its weight spread on the far half of the atoms, so shallow, hydrogen-like levels are missing, and such a donor or acceptor shows as charged across the gap. Nor is one in which the host breaks down at an extreme charge, by joining its anions with more holes than the parts bring or by further atoms leaving their sites, though most that have a milder charge's shape do count, as do most pairs with v_O at +2. Such states weren't searched in full. A state's energy is its cell's less the perfect cell's, with its electrons exchanged at the valence band's top and no reservoir for its atoms. Its nearest atoms are in Å from its middle. An atom's moment is the spin in its share of the cell, which can be a neighbour's dangling bond's. A small v is a vacancy.", "notes_with_values_in_HSE06_unless_they_name_another_method": [], "band_gap_eV": {"HSE06": 5.6, "PBE0": 6.32, "r2SCAN": 4.88}, "binding_energies": {"at_fixed_charge": [{"reaction": "Ga_Al(0) + Mg_Al(0) → Ga_Al–Mg_Al(0)", "binding_eV": {"HSE06": 0.02, "PBE0": 0.02, "r2SCAN": 0.02, "r2SCAN_in_the_large_cell": 0.03}}, {"reaction": "Ga_Al(0) + Mg_Al(-1) → Ga_Al–Mg_Al(-1)", "binding_eV": {"HSE06": -0.02, "PBE0": -0.02, "r2SCAN": -0.02, "r2SCAN_in_the_large_cell": -0.02}}], "by_fermi_level_in_HSE06": [{"fermi_level": "the valence band's top", "reaction": "Ga_Al(0) + Mg_Al(0) → Ga_Al–Mg_Al(0)", "binding_eV": {"HSE06": 0.02}}, {"fermi_level": "mid-gap", "reaction": "Ga_Al(0) + Mg_Al(-1) → Ga_Al–Mg_Al(-1)", "binding_eV": {"HSE06": -0.02}}, {"fermi_level": "the conduction band's bottom", "reaction": "Ga_Al(0) + Mg_Al(-1) → Ga_Al–Mg_Al(-1)", "binding_eV": {"HSE06": -0.02}}], "between_neutral_defects_in_HSE06": {"binding_eV": {"HSE06": 0.02}, "with_their_carriers_in_the_crystal": []}, "further_apart_in_r2SCAN": {"charge": -1, "about": "Some pairings beyond nearest neighbours, on the nearest pair's kinds of site, each relaxed once at its spin, with no search. A negative energy means that it's bound more strongly.", "pairings": [{"sites_apart_Å": 4.37, "energy_above_the_nearest_pair_eV": {"r2SCAN": -0.04}}, {"sites_apart_Å": 4.37, "energy_above_the_nearest_pair_eV": {"r2SCAN": -0.03}}]}}, "stable_charges_in_HSE06": [0, -1], "charge_transition_levels": [{"transition": "(0/-1)", "above_valence_band_eV": {"HSE06": 0.72, "PBE0": 1.08, "r2SCAN": 0.34, "r2SCAN_in_the_large_cell": 0.35}, "below_conduction_band_in_HSE06_eV": 4.88}], "parts_alone": {"Ga_Al": {"stable_charges_in_HSE06": [0], "charge_transition_levels": []}, "Mg_Al": {"stable_charges_in_HSE06": [0, -1], "charge_transition_levels": [{"transition": "(0/-1)", "above_valence_band_eV": {"HSE06": 0.68, "PBE0": 1.04, "r2SCAN": 0.29, "r2SCAN_in_the_large_cell": 0.3}, "below_conduction_band_in_HSE06_eV": 4.92}]}}, "states": [{"method": "HSE06", "charge": 2, "stable_for_fermi_levels_eV": null, "net_spin_μB": 3, "structure": "One Mg lies on a 4-fold site of Al, with 4 N at 2.05 to 2.12 Å. One Ga lies on a 4-fold site of Al, with 4 N at 1.92 to 1.96 Å. Those two atoms are 3.22 Å apart. Its largest moments, in μB, are 0.56 on N, 0.54 on N, 0.54 on N and 0.52 on N.", "energy_eV": {"HSE06": -4625.497}, "of_which_Kumagai_Oba_correction_eV": 0.847}, {"method": "HSE06", "charge": 1, "stable_for_fermi_levels_eV": null, "net_spin_μB": 2, "structure": "One Mg lies on a 4-fold site of Al, with 4 N at 1.97 to 2.19 Å. One Ga lies on a 4-fold site of Al, with 4 N at 1.92 to 1.98 Å. Those two atoms are 3.07 Å apart. Its largest moments, in μB, are 0.62 on N, 0.61 on N, 0.12 on N and 0.10 on N.", "energy_eV": {"HSE06": -4625.945}, "of_which_Kumagai_Oba_correction_eV": 0.24}, {"method": "HSE06", "charge": 0, "stable_for_fermi_levels_eV": [0.01, 0.72], "net_spin_μB": 1, "structure": "One Mg lies on a 4-fold site of Al, with 4 N at 1.99 to 2.24 Å. One Ga lies on a 4-fold site of Al, with 4 N at 1.92 to 1.96 Å. Those two atoms are 3.22 Å apart. Its largest moments, in μB, are 0.67 on N.", "energy_eV": {"HSE06": -4625.936}, "of_which_Kumagai_Oba_correction_eV": 0, "nearest_atoms": ["Mg 0.80 0.47 -1.32", "Ga -0.80 -0.47 1.32", "N -2.34 0.50 0.70", "N -0.74 -2.28 0.70", "N -0.74 -0.43 3.27", "N 0.85 0.49 0.92", "N -0.86 -0.50 -1.79", "N 2.48 -0.50 -1.78", "N 0.81 2.40 -1.78"], "next_state_found": {"method": "HSE06", "higher_by_eV": {"HSE06": 0.03}, "net_spin_μB": 1, "structure": "One Mg lies on a 4-fold site of Al, with 4 N at 1.98 to 2.24 Å. One Ga lies on a 4-fold site of Al, with 4 N at 1.93 to 1.95 Å. Those two atoms are 2.97 Å apart. Its largest moments, in μB, are 0.66 on N."}}, {"method": "HSE06", "charge": -1, "stable_for_fermi_levels_eV": [0.72, 5.6], "net_spin_μB": 0, "structure": "One Mg lies on a 4-fold site of Al, with 4 N at 2.01 to 2.05 Å. One Ga lies on a 4-fold site of Al, with 4 N at 1.90 to 1.95 Å. Those two atoms are 3.06 Å apart.", "energy_eV": {"HSE06": -4625.219}, "of_which_Kumagai_Oba_correction_eV": 0.154, "nearest_atoms": ["Mg -0.79 -0.45 1.23", "Ga 0.79 0.45 -1.23", "N 0.89 0.51 0.67", "N 2.37 -0.48 -1.88", "N 0.78 2.30 -1.88", "N -0.82 -0.47 -1.85", "N -2.44 0.52 0.60", "N -0.78 -2.38 0.60", "N -0.78 -0.45 3.28"]}, {"method": "HSE06", "charge": -2, "stable_for_fermi_levels_eV": null, "net_spin_μB": 1, "structure": "One Ga lies on a 4-fold site of Al, with 4 N at 1.97 to 2.02 Å. One Mg lies on a 4-fold site of Al, with 4 N at 2.02 to 2.05 Å. Those two atoms are 3.23 Å apart. Its largest moments, in μB, are 0.20 on Ga.", "energy_eV": {"HSE06": -4618.542}, "of_which_Kumagai_Oba_correction_eV": 0.666}], "search": {"charges_tried": [-3, -2, -1, 0, 1, 2, 3], "r2SCAN_relaxations_in_the_small_cell": 381, "r2SCAN_relaxations_in_the_main_cell": 36, "HSE06_relaxations": 15}, "host_crystal": {"lattice": "relaxed in r²SCAN", "primitive_cell_Å": ["3.1066 0.0000 0.0000", "-1.5533 2.6904 0.0000", "0.0000 0.0000 4.9785"], "atoms_Å": ["Al 0.0000 1.7936 0.0010", "Al 1.5533 0.8968 2.4902", "N 0.0000 1.7936 1.9008", "N 1.5533 0.8968 4.3900"], "static_permittivity_in_r2SCAN_xx_yy_zz": [7.7, 7.7, 9.1], "supercells": {"small": {"atoms": 72, "nearest_image_Å": 9.6}, "main": {"atoms": 160, "nearest_image_Å": 12.4, "matrix": [[-4, 0, 0], [1, -2, 2], [2, 5, 0]], "k_point": [0.188, 0.145, 0.25]}, "large": {"atoms": 320, "nearest_image_Å": 15.9}}}, "run_times": ["search of many r²SCAN relaxations, four at a time, in the small cell, 10 runs (72 atoms): 410 to 901 s each on 16 vCPUs (AMD EPYC).", "r²SCAN relaxation, in the main cell, 40 runs: 26 to 275 s each on 8 vCPUs (AMD EPYC, Intel Xeon).", "HSE06 band edges, in the primitive cell (4 atoms): 8 s on 32 vCPUs (AMD EPYC).", "r²SCAN band edges, in the primitive cell, 2 runs (4 atoms): 6 to 10 s each on 32 vCPUs (AMD EPYC).", "HSE06 relaxation, in the main cell, 16 runs: 5 to 15 s each on one H100.", "r²SCAN relaxation, in the large cell: 29 s on 32 vCPUs (AMD EPYC).", "r²SCAN relaxation, in the large cell, 3 runs: 5 to 7 s each on one H100.", "PBE0 relaxation, in the main cell, 4 runs: 4 to 9 s each on one H100.", "PBE0 band edges, in the primitive cell (4 atoms): 9 s on 32 vCPUs (AMD EPYC)."]}